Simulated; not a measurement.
{"material": "Al₀.₃₁₂₅Ga₀.₆₈₇₅N/In₀.₁₈₇₅Al₀.₆₈₇₅Ga₀.₁₂₅N on ZnO(0001)", "family": "junctions of wurtzite nitrides and oxides", "design": {"substrate": "ZnO", "face": "0001", "first": "Al0.3125Ga0.6875N", "second": "In0.1875Al0.6875Ga0.125N"}, "junction": "Al₀.₃₁₂₅Ga₀.₆₈₇₅N/In₀.₁₈₇₅Al₀.₆₈₇₅Ga₀.₁₂₅N on ZnO(0001)", "substrate": "ZnO", "face": "0001", "method": "VASP. Each layer is strained to the substrate's lattice and relaxed in r²SCAN+rVV10. Its band edges are HSE06's, plus the shift that spin–orbit coupling gives the valence edge in r²SCAN. A superlattice of the two, relaxed in r²SCAN, lines them up. An alloy's conduction edge is the centre of its lowest unfolded valley.", "check_against_measurements": {"summary": "Against ten measured wurtzite junctions, all with GaN or ZnO as one side, changes in the barrier for holes were worse than predicting none. That comes from ScAlN on GaN, which missed a second-hand value (Jin et al., 2020, as quoted by Lonergan et al., 2026) by 0.79 eV. Our DFT code gives the same barrier within 0.01, and the cause is unchecked. Scandium was left out of these rules after that was seen. The other nine missed by 0.07 on average, where their measured barriers average only 0.11 and none is over 0.25, so they miss the bar too. Of four barriers for electrons, two came out at about half the measured value, and one at over twice it. Larger barriers are unchecked, and the gaps weren't scored.", "properties": {"barrier for electrons": {"bar": "missed, with only four measured junctions against the six needed, which were 0.18 eV off on barriers that average 0.33", "least_change_taken_as_resolved": "0.35 eV"}, "barrier for holes": {"bar": "missed, with an error in a change of 0.25 eV, or 0.09 without one junction with scandium, where predicting no change has 0.17 and the bar is half of that", "least_change_taken_as_resolved": "0.35 eV"}}, "failed": {"barrier for holes, counting one junction with scandium, which was then left out of the family": "an error in a change of 0.25 eV, against a bar of 0.09 and 0.17 for predicting no change"}}, "limits": "The atoms are at rest and the interfaces abrupt. Each layer is taken as coherent and uniform, whether or not it could be grown so. This method's gaps are mostly too small, by up to about 0.3 eV in cubic III–V compounds, 0.5 in cubic II–VI ones and 0.9 in ZnO, so it can close a narrow gap that is really open. On this polar face the layers' polarisation gives them fields. The barriers are the steps at the interfaces, without those. An alloy's small cell can split its top valence bands without any strain, which lifts its valence edge. The small cell also mixes the valleys, so the conduction edge can lie 0.3 eV above the cell's lowest level, and is then uncertain by about 0.1. The line-up is the mean over two cuts of the alloy's cell, of which the first is shown.", "definition": "A barrier is the step in energy that a carrier meets in passing from the first layer into the second, as the mean of the superlattice's two interfaces. For electrons it is the second layer's conduction edge less the first's, and for holes the first layer's valence edge less the second's.", "barriers_eV": {"HSE06": {"electrons": -0.029, "holes": 0.162}, "HSE06 with spin–orbit coupling": {"electrons": -0.029, "holes": 0.164}}, "alignment_as_calculated": "of type II, with electrons in the second layer and holes in the first, whose edges lie 3.52 eV apart, though its smaller barrier is near enough to zero for the method's error to change the type", "fields_along_0001_in_the_superlattices_layers_MV_per_cm": [-0.7, 0.9], "first_layer": {"material": "Al0.3125Ga0.6875N", "cell": "one special quasirandom structure of 32 atoms", "unstrained_a_by_Vegards_law_A": 3.157, "mean_strain_in_plane_percent": 2.25, "strain_along_growth_axis_percent": -0.98, "mean_tensile_stress_in_plane_GPa": 9.8, "mean_bond_lengths_A": {"Al–N": 1.919, "Ga–N": 1.967}, "band_gap_eV": {"HSE06": 3.552, "HSE06 with spin–orbit coupling": 3.553}, "HSE06_valleys_above_conduction_edge_eV": {"Γ": [0.0], "U": [1.97, 1.96, 1.97], "M": [2.52, 2.52, 2.54], "K": [2.86]}, "r2SCAN_splitting_of_top_two_valence_bands_by_strain_and_the_cells_low_symmetry_eV": 0.155, "structure_before_relaxing": {"cell_A": [[6.456, 0.0, 0.0], [-3.228, 5.591, 0.0], [0.0, 0.0, 10.094]], "symbols": ["Al", "N", "Ga", "N", "Al", "N", "Ga", "N", "Al", "N", "Ga", "N", "Ga", "N", "Ga", "N", "Ga", "N", "Al", "N", "Ga", "N", "Ga", "N", "Al", "N", "Ga", "N", "Ga", "N", "Ga", "N"], "positions_A": [[0.0, 1.864, 1.262], [0.0, 1.864, 3.154], [1.614, 0.932, 3.785], [1.614, 0.932, 0.631], [0.0, 1.864, 6.309], [0.0, 1.864, 8.202], [1.614, 0.932, 8.833], [1.614, 0.932, 5.678], [-1.614, 4.659, 1.262], [-1.614, 4.659, 3.154], [0.0, 3.727, 3.785], [0.0, 3.727, 0.631], [-1.614, 4.659, 6.309], [-1.614, 4.659, 8.202], [0.0, 3.727, 8.833], [0.0, 3.727, 5.678], [3.228, 1.864, 1.262], [3.228, 1.864, 3.154], [4.842, 0.932, 3.785], [4.842, 0.932, 0.631], [3.228, 1.864, 6.309], [3.228, 1.864, 8.202], [4.842, 0.932, 8.833], [4.842, 0.932, 5.678], [1.614, 4.659, 1.262], [1.614, 4.659, 3.154], [3.228, 3.727, 3.785], [3.228, 3.727, 0.631], [1.614, 4.659, 6.309], [1.614, 4.659, 8.202], [3.228, 3.727, 8.833], [3.228, 3.727, 5.678]]}, "structure_after_relaxing": {"cell_A": [[6.456, 0.0, 0.0], [-3.228, 5.591, 0.0], [0.0, 0.0, 10.13]], "symbols": ["Al", "N", "Ga", "N", "Al", "N", "Ga", "N", "Al", "N", "Ga", "N", "Ga", "N", "Ga", "N", "Ga", "N", "Al", "N", "Ga", "N", "Ga", "N", "Al", "N", "Ga", "N", "Ga", "N", "Ga", "N"], "positions_A": [[-0.003, 1.863, 1.256], [-0.038, 1.843, 3.151], [1.605, 0.931, 3.768], [1.575, 0.915, 0.689], [-0.005, 1.862, 6.298], [-0.002, 1.866, 8.201], [1.605, 0.936, 8.854], [1.577, 0.951, 5.729], [-1.612, 4.66, 1.242], [-1.611, 4.662, 3.135], [-0.0, 3.725, 3.758], [0.003, 3.723, 0.71], [-1.61, 4.659, 6.309], [-1.611, 4.657, 8.265], [0.002, 3.719, 8.865], [0.001, 3.686, 5.72], [3.23, 1.86, 1.254], [3.262, 1.84, 3.209], [4.849, 0.931, 3.767], [4.882, 0.912, 0.685], [3.235, 1.86, 6.297], [3.23, 1.862, 8.261], [4.851, 0.933, 8.856], [4.882, 0.951, 5.674], [1.612, 4.663, 1.254], [1.61, 4.703, 3.155], [3.227, 3.734, 3.756], [3.225, 3.768, 0.699], [1.612, 4.665, 6.299], [1.611, 4.66, 8.255], [3.226, 3.729, 8.865], [3.229, 3.73, 5.708]]}}, "second_layer": {"material": "In0.1875Al0.6875Ga0.125N", "cell": "one special quasirandom structure of 32 atoms", "unstrained_a_by_Vegards_law_A": 3.194, "mean_strain_in_plane_percent": 1.06, "strain_along_growth_axis_percent": -0.44, "mean_tensile_stress_in_plane_GPa": 4.4, "mean_bond_lengths_A": {"Al–N": 1.919, "Ga–N": 1.969, "In–N": 2.111}, "band_gap_eV": {"HSE06": 3.686, "HSE06 with spin–orbit coupling": 3.688}, "HSE06_valleys_above_conduction_edge_eV": {"Γ": [0.0], "U": [1.88, 1.88, 1.89], "K": [2.49], "M": [2.61, 2.57, 2.65]}, "r2SCAN_splitting_of_top_two_valence_bands_by_strain_and_the_cells_low_symmetry_eV": 0.093, "structure_before_relaxing": {"cell_A": [[6.456, 0.0, 0.0], [-3.228, 5.591, 0.0], [0.0, 0.0, 10.207]], "symbols": ["Al", "N", "In", "N", "Al", "N", "Al", "N", "In", "N", "Al", "N", "Ga", "N", "Al", "N", "Al", "N", "Al", "N", "In", "N", "Al", "N", "Al", "N", "Al", "N", "Ga", "N", "Al", "N"], "positions_A": [[0.0, 1.864, 1.276], [0.0, 1.864, 3.19], [1.614, 0.932, 3.828], [1.614, 0.932, 0.638], [0.0, 1.864, 6.379], [0.0, 1.864, 8.293], [1.614, 0.932, 8.931], [1.614, 0.932, 5.741], [-1.614, 4.659, 1.276], [-1.614, 4.659, 3.19], [0.0, 3.727, 3.828], [0.0, 3.727, 0.638], [-1.614, 4.659, 6.379], [-1.614, 4.659, 8.293], [0.0, 3.727, 8.931], [0.0, 3.727, 5.741], [3.228, 1.864, 1.276], [3.228, 1.864, 3.19], [4.842, 0.932, 3.828], [4.842, 0.932, 0.638], [3.228, 1.864, 6.379], [3.228, 1.864, 8.293], [4.842, 0.932, 8.931], [4.842, 0.932, 5.741], [1.614, 4.659, 1.276], [1.614, 4.659, 3.19], [3.228, 3.727, 3.828], [3.228, 3.727, 0.638], [1.614, 4.659, 6.379], [1.614, 4.659, 8.293], [3.228, 3.727, 8.931], [3.228, 3.727, 5.741]]}, "structure_after_relaxing": {"cell_A": [[6.456, 0.0, 0.0], [-3.228, 5.591, 0.0], [0.0, 0.0, 10.226]], "symbols": ["Al", "N", "In", "N", "Al", "N", "Al", "N", "In", "N", "Al", "N", "Ga", "N", "Al", "N", "Al", "N", "Al", "N", "In", "N", "Al", "N", "Al", "N", "Al", "N", "Ga", "N", "Al", "N"], "positions_A": [[-0.008, 1.891, 1.214], [-0.124, 1.961, 3.102], [1.596, 0.96, 3.816], [1.599, 1.08, 0.626], [-0.02, 1.849, 6.423], [-0.036, 1.859, 8.34], [1.589, 0.953, 8.949], [1.493, 0.895, 5.94], [-1.598, 4.639, 1.214], [-1.6, 4.513, 3.329], [0.004, 3.709, 3.833], [0.145, 3.657, 0.559], [-1.624, 4.631, 6.421], [-1.626, 4.645, 8.43], [0.02, 3.713, 8.907], [0.012, 3.667, 5.77], [3.229, 1.884, 1.207], [3.352, 1.943, 3.129], [4.862, 0.943, 3.73], [4.849, 0.917, 0.672], [3.283, 1.862, 6.416], [3.238, 1.86, 8.542], [4.848, 0.92, 8.994], [4.992, 0.898, 5.643], [1.605, 4.644, 1.253], [1.602, 4.654, 3.186], [3.225, 3.733, 3.786], [3.085, 3.675, 0.614], [1.628, 4.672, 6.36], [1.613, 4.674, 8.344], [3.192, 3.729, 8.97], [3.221, 3.826, 5.677]]}}, "superlattice_before_relaxing": {"cell_A": [[6.456, 0.0, 0.0], [-3.228, 5.591, 0.0], [0.0, 0.0, 30.534]], "symbols": ["Al", "N", "Ga", "N", "Al", "N", "Ga", "N", "Al", "N", "Ga", "N", "Ga", "N", "Ga", "N", "Ga", "N", "Al", "N", "Ga", "N", "Ga", "N", "Al", "N", "Ga", "N", "Ga", "N", "Ga", "N", "Al", "N", "Ga", "N", "Al", "N", "Ga", "N", "Ga", "N", "Al", "N", "Al", "N", "Ga", "N", "Al", "N", "In", "N", "Al", "N", "Al", "N", "In", "N", "Al", "N", "Ga", "N", "Al", "N", "Al", "N", "Al", "N", "In", "N", "Al", "N", "Al", "N", "Al", "N", "Ga", "N", "Al", "N", "Al", "N", "In", "N", "In", "N", "Al", "N", "Al", "N", "Al", "N", "Al", "N", "Al", "N"], "positions_A": [[-0.003, 1.863, 1.256], [-0.038, 1.843, 3.151], [1.605, 0.931, 3.768], [1.575, 0.915, 0.689], [-0.005, 1.862, 6.298], [-0.002, 1.866, 8.201], [1.605, 0.936, 8.854], [1.577, 0.951, 5.729], [-1.612, 4.66, 1.242], [-1.611, 4.662, 3.135], [-0.0, 3.725, 3.758], [0.003, 3.723, 0.71], [-1.61, 4.659, 6.309], [-1.611, 4.657, 8.265], [0.002, 3.719, 8.865], [0.001, 3.686, 5.72], [3.23, 1.86, 1.254], [3.262, 1.84, 3.209], [4.849, 0.931, 3.767], [4.882, 0.912, 0.685], [3.235, 1.86, 6.297], [3.23, 1.862, 8.261], [4.851, 0.933, 8.856], [4.882, 0.951, 5.674], [1.612, 4.663, 1.254], [1.61, 4.703, 3.155], [3.227, 3.734, 3.756], [3.225, 3.768, 0.699], [1.612, 4.665, 6.299], [1.611, 4.66, 8.255], [3.226, 3.729, 8.865], [3.229, 3.73, 5.708], [-0.003, 1.863, 11.386], [-0.038, 1.843, 13.281], [1.605, 0.931, 13.898], [1.575, 0.915, 10.819], [-1.612, 4.66, 11.372], [-1.611, 4.662, 13.265], [-0.0, 3.725, 13.888], [0.003, 3.723, 10.84], [3.23, 1.86, 11.384], [3.262, 1.84, 13.339], [4.849, 0.931, 13.897], [4.882, 0.912, 10.814], [1.612, 4.663, 11.384], [1.61, 4.703, 13.285], [3.227, 3.734, 13.886], [3.225, 3.768, 10.829], [-0.008, 1.891, 16.409], [-0.124, 1.961, 18.297], [1.596, 0.96, 19.011], [1.599, 1.08, 15.821], [-0.02, 1.849, 21.618], [-0.036, 1.859, 23.535], [1.589, 0.953, 24.144], [1.493, 0.895, 21.134], [-1.598, 4.639, 16.409], [-1.6, 4.513, 18.524], [0.004, 3.709, 19.028], [0.145, 3.657, 15.753], [-1.624, 4.631, 21.616], [-1.626, 4.645, 23.625], [0.02, 3.713, 24.102], [0.012, 3.667, 20.965], [3.229, 1.884, 16.401], [3.352, 1.943, 18.323], [4.862, 0.943, 18.925], [4.849, 0.917, 15.867], [3.283, 1.862, 21.611], [3.238, 1.86, 23.736], [4.848, 0.92, 24.188], [4.992, 0.898, 20.837], [1.605, 4.644, 16.448], [1.602, 4.654, 18.381], [3.225, 3.733, 18.981], [3.085, 3.675, 15.809], [1.628, 4.672, 21.554], [1.613, 4.674, 23.539], [3.192, 3.729, 24.164], [3.221, 3.826, 20.872], [-0.008, 1.891, 26.635], [-0.124, 1.961, 28.524], [1.596, 0.96, 29.237], [1.599, 1.08, 26.047], [-1.598, 4.639, 26.636], [-1.6, 4.513, 28.75], [0.004, 3.709, 29.255], [0.145, 3.657, 25.98], [3.229, 1.884, 26.628], [3.352, 1.943, 28.55], [4.862, 0.943, 29.152], [4.849, 0.917, 26.093], [1.605, 4.644, 26.674], [1.602, 4.654, 28.608], [3.225, 3.733, 29.208], [3.085, 3.675, 26.036]]}, "superlattice_after_relaxing": {"cell_A": [[6.456, 0.0, 0.0], [-3.228, 5.591, 0.0], [0.0, 0.0, 30.534]], "symbols": ["Al", "N", "Ga", "N", "Al", "N", "Ga", "N", "Al", "N", "Ga", "N", "Ga", "N", "Ga", "N", "Ga", "N", "Al", "N", "Ga", "N", "Ga", "N", "Al", "N", "Ga", "N", "Ga", "N", "Ga", "N", "Al", "N", "Ga", "N", "Al", "N", "Ga", "N", "Ga", "N", "Al", "N", "Al", "N", "Ga", "N", "Al", "N", "In", "N", "Al", "N", "Al", "N", "In", "N", "Al", "N", "Ga", "N", "Al", "N", "Al", "N", "Al", "N", "In", "N", "Al", "N", "Al", "N", "Al", "N", "Ga", "N", "Al", "N", "Al", "N", "In", "N", "In", "N", "Al", "N", "Al", "N", "Al", "N", "Al", "N", "Al", "N"], "positions_A": [[-0.027, 1.862, 1.254], [-0.064, 1.84, 3.145], [1.593, 0.918, 3.728], [1.569, 0.914, 0.825], [-0.006, 1.857, 6.281], [-0.0, 1.864, 8.187], [1.605, 0.932, 8.845], [1.571, 0.944, 5.702], [-1.622, 4.632, 1.218], [-1.622, 4.635, 3.116], [-0.007, 3.72, 3.744], [0.008, 3.708, 0.647], [-1.615, 4.656, 6.292], [-1.611, 4.656, 8.251], [-0.001, 3.717, 8.856], [-0.002, 3.683, 5.707], [3.244, 1.861, 1.259], [3.266, 1.837, 3.207], [4.841, 0.921, 3.765], [4.873, 0.91, 0.579], [3.225, 1.853, 6.281], [3.227, 1.86, 8.248], [4.851, 0.934, 8.838], [4.876, 0.942, 5.669], [1.606, 4.661, 1.205], [1.603, 4.702, 3.12], [3.216, 3.729, 3.746], [3.205, 3.75, 0.625], [1.607, 4.658, 6.293], [1.61, 4.656, 8.251], [3.229, 3.727, 8.853], [3.221, 3.726, 5.698], [-0.002, 1.86, 11.375], [-0.037, 1.838, 13.272], [1.616, 0.961, 13.897], [1.579, 0.913, 10.816], [-1.61, 4.662, 11.382], [-1.609, 4.667, 13.293], [0.035, 3.722, 13.857], [0.002, 3.724, 10.837], [3.239, 1.858, 11.37], [3.277, 1.84, 13.324], [4.853, 0.927, 13.904], [4.886, 0.915, 10.794], [1.618, 4.669, 11.359], [1.621, 4.717, 13.252], [3.205, 3.727, 13.874], [3.233, 3.768, 10.821], [-0.003, 1.89, 16.412], [-0.119, 1.959, 18.303], [1.605, 0.964, 19.017], [1.625, 1.09, 15.863], [-0.014, 1.852, 21.63], [-0.036, 1.864, 23.548], [1.586, 0.956, 24.159], [1.497, 0.898, 21.143], [-1.594, 4.642, 16.417], [-1.591, 4.517, 18.536], [0.013, 3.711, 19.03], [0.154, 3.661, 15.796], [-1.618, 4.633, 21.624], [-1.626, 4.648, 23.637], [0.018, 3.717, 24.123], [0.018, 3.669, 20.97], [3.253, 1.885, 16.426], [3.368, 1.946, 18.341], [4.873, 0.945, 18.944], [4.853, 0.927, 15.832], [3.284, 1.865, 21.624], [3.236, 1.863, 23.751], [4.847, 0.923, 24.2], [4.996, 0.9, 20.854], [1.62, 4.654, 16.443], [1.615, 4.66, 18.384], [3.235, 3.738, 18.994], [3.099, 3.664, 15.82], [1.631, 4.673, 21.567], [1.61, 4.676, 23.552], [3.191, 3.733, 24.177], [3.225, 3.829, 20.884], [-0.017, 1.891, 26.656], [-0.139, 1.959, 28.549], [1.607, 0.979, 29.237], [1.592, 1.082, 26.063], [-1.61, 4.641, 26.661], [-1.618, 4.518, 28.783], [-0.003, 3.715, 29.265], [0.138, 3.661, 26.005], [3.226, 1.89, 26.63], [3.351, 1.952, 28.541], [4.836, 0.953, 29.185], [4.846, 0.918, 26.103], [1.603, 4.649, 26.694], [1.601, 4.659, 28.632], [3.214, 3.717, 29.247], [3.079, 3.681, 26.045]]}, "run_times": ["r²SCAN+rVV10 relaxation of a strained layer in VASP, 2 runs (32 atoms): 1,483 to 1,486 s each on 16 vCPUs (AMD EPYC, Intel Xeon).", "r²SCAN and HSE06 levels of a strained layer in VASP, 2 runs (32 atoms): 1,935 to 2,854 s each on 16 vCPUs (AMD EPYC, Intel Xeon).", "r²SCAN levels of a strained layer, without and with spin–orbit coupling, in VASP, 2 runs (32 atoms): 436 to 685 s each on 16 vCPUs (AMD EPYC, Intel Xeon).", "r²SCAN relaxation of the superlattice in VASP, 2 runs (96 atoms): 1,205 to 3,325 s each on 60 vCPUs (AMD EPYC)."]}